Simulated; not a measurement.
{"material": "amorphous Al₀.₈Hf₀.₂O₁.₆ on GaN", "family": "amorphous insulators on GaN and silicon carbide", "design": {"channel": "GaN", "host": "Al", "guest": "Hf", "share": 0.2, "nitrogen": 0}, "what": "one periodic stack of amorphous Al₀.₈Hf₀.₂O₁.₆ and GaN(0001), with two interfaces", "formula": "Al36Ga120Hf9H18N120O81", "method": "Quenched from the melt with the learned potential PET-MAD, and partly relaxed in r²SCAN with the channel's inner planes held. The barriers use this stack's line-up, HSE06 edges for the channel, and dielectric-dependent PBE0 edges for the vibrating glass. The channel is two mirrored halves, whose backs are capped with hydrogen and face each other across a gap.", "check_against_measurements": {"summary": "Barriers for holes were compared with 18 photoemission values from three groups, mostly of simple oxides on GaN. A change of insulator within one group's values was 0.63 eV off, against 1.03 eV for predicting no change, but among the metal oxides alone it was hardly better than predicting no change. Barriers for electrons failed the same check (1.6 eV off, no better than no change), and oxynitrides, the interface's own dipole and the other properties are unchecked.", "properties": {"barrier for holes": {"bar": "missed, with an error in a change of 0.63 eV, where 0.5 was allowed and predicting no change gives 1.03", "least_change_taken_as_resolved": "0.65 eV"}}, "failed": {"barrier for electrons": "an error in a change of 1.63 eV, against a bar of 0.50 and 1.60 for predicting no change"}}, "known_limit": "Against 12 measured cases on GaN and SiC, ten of this method's conduction edges were within about 0.8 eV, as often high as low. MgO's was about 3 eV too low, and that of an oxide of Al and Ti 1.5 eV too high. So a change in the barrier for electrons between insulators was no better than predicting none.", "caveats": ["By our own rule, a cell is partly crystallised if its cations' strongest Bragg peak is over half a perfect crystal's. Glassy ones have 0.15 to 0.4 of it, and some lie between.", "The hybrid's gaps of these glasses can miss those of real films by about 2 eV either way. Silica's is 9.9 eV against a measured 8.9 (Afanas'ev and Stesmans, 2000), and MgO's barriers on GaN are 2.3 eV for holes and 0.1 for electrons, against a measured 1.2 and 2.8 (Supardan and colleagues, 2019)."], "against_photoemission": "This very pair wasn't compared. In the check's Al₂O₃ on GaN, the insulator's conduction edge over the channel's valence edge is 0.13 eV above the median of 3 series of measurements (whose values span 0.8 eV), and the barrier for holes is within 0.1 eV of the median of 2 series of measurements (whose values span 0.8 eV). This design may miss by another amount.", "quench_ps": 13.8, "partly_crystallised": false, "strongest_bragg_peak_of_the_cations": 0.191, "barriers_ev": {"electrons": 2.753, "holes": 1.17}, "r2scan_gap_at_one_k_point_ev": 1.956, "largest_force_left_ev_angstrom": 0.072, "structure_from_learned_potential": {"lattice_angstrom": [[9.567, 5.524, 0.0], [-9.567, 5.524, 0.0], [0.0, 0.0, 45.869]], "sites_fractional": [["Ga", 0.0008, 0.4986, 0.6111], ["Ga", 0.1757, 0.8367, 0.6107], ["Ga", 0.0068, 0.0004, 0.6114], ["Ga", 0.172, 0.3411, 0.6108], ["Ga", 0.3376, 0.6709, 0.6103], ["Ga", 0.3403, 0.171, 0.6088], ["Ga", 0.501, 0.5024, 0.6109], ["Ga", 0.6714, 0.8346, 0.6117], ["Ga", 0.5095, 0.0017, 0.6119], ["Ga", 0.6689, 0.3399, 0.6108], ["Ga", 0.839, 0.6708, 0.6103], ["Ga", 0.8379, 0.1693, 0.6121], ["N", 0.1672, 0.6662, 0.598], ["N", 0.3425, 0.0031, 0.5968], ["N", 0.1699, 0.1713, 0.5982], ["N", 0.3364, 0.5048, 0.5964], ["N", 0.5062, 0.8343, 0.5967], ["N", 0.5036, 0.338, 0.5963], ["N", 0.67, 0.6677, 0.5978], ["N", 0.8401, 0.0035, 0.5981], ["N", 0.6722, 0.1724, 0.5987], ["N", 0.8376, 0.5033, 0.5971], ["N", 0.0078, 0.8354, 0.5968], ["N", 0.0017, 0.3337, 0.5973], ["Ga", 0.1664, 0.6664, 0.555], ["Ga", 0.3348, 0.0, 0.5546], ["Ga", 0.1665, 0.1672, 0.555], ["Ga", 0.3338, 0.5006, 0.5545], ["Ga", 0.501, 0.8334, 0.5547], ["Ga", 0.5008, 0.3344, 0.5543], ["Ga", 0.6668, 0.6669, 0.5551], ["Ga", 0.8342, 0.0005, 0.5553], ["Ga", 0.6673, 0.1673, 0.5554], ["Ga", 0.8339, 0.5005, 0.5548], ["Ga", 0.0011, 0.8336, 0.5546], ["Ga", 0.9998, 0.3331, 0.5549], ["N", 0.0, 0.5, 0.5411], ["N", 0.1667, 0.8333, 0.5411], ["N", 0.0, 0.0, 0.5411], ["N", 0.1667, 0.3333, 0.5411], ["N", 0.3333, 0.6667, 0.5411], ["N", 0.3333, 0.1667, 0.5411], ["N", 0.5, 0.5, 0.5411], ["N", 0.6667, 0.8333, 0.5411], ["N", 0.5, 0.0, 0.5411], ["N", 0.6667, 0.3333, 0.5411], ["N", 0.8333, 0.6667, 0.5411], ["N", 0.8333, 0.1667, 0.5411], ["Ga", 0.0, 0.5, 0.4984], ["Ga", 0.1667, 0.8333, 0.4984], ["Ga", 0.0, 0.0, 0.4984], ["Ga", 0.1667, 0.3333, 0.4984], ["Ga", 0.3333, 0.6667, 0.4984], ["Ga", 0.3333, 0.1667, 0.4984], ["Ga", 0.5, 0.5, 0.4984], ["Ga", 0.6667, 0.8333, 0.4984], ["Ga", 0.5, 0.0, 0.4984], ["Ga", 0.6667, 0.3333, 0.4984], ["Ga", 0.8333, 0.6667, 0.4984], ["Ga", 0.8333, 0.1667, 0.4984], ["N", 0.1667, 0.6667, 0.4845], ["N", 0.3333, 1.0, 0.4845], ["N", 0.1667, 0.1667, 0.4845], ["N", 0.3333, 0.5, 0.4845], ["N", 0.5, 0.8333, 0.4845], ["N", 0.5, 0.3333, 0.4845], ["N", 0.6667, 0.6667, 0.4845], ["N", 0.8333, 1.0, 0.4845], ["N", 0.6667, 0.1667, 0.4845], ["N", 0.8333, 0.5, 0.4845], ["N", 0.0, 0.8333, 0.4845], ["N", 1.0, 0.3333, 0.4845], ["Ga", 0.1667, 0.6667, 0.4418], ["Ga", 0.3333, 1.0, 0.4418], ["Ga", 0.1667, 0.1667, 0.4418], ["Ga", 0.3333, 0.5, 0.4418], ["Ga", 0.5, 0.8333, 0.4418], ["Ga", 0.5, 0.3333, 0.4418], ["Ga", 0.6667, 0.6667, 0.4418], ["Ga", 0.8333, 1.0, 0.4418], ["Ga", 0.6667, 0.1667, 0.4418], ["Ga", 0.8333, 0.5, 0.4418], ["Ga", 0.0, 0.8333, 0.4418], ["Ga", 1.0, 0.3333, 0.4418], ["N", 0.0, 0.5, 0.4279], ["N", 0.1667, 0.8333, 0.4279], ["N", 0.0, 0.0, 0.4279], ["N", 0.1667, 0.3333, 0.4279], ["N", 0.3333, 0.6667, 0.4279], ["N", 0.3333, 0.1667, 0.4279], ["N", 0.5, 0.5, 0.4279], ["N", 0.6667, 0.8333, 0.4279], ["N", 0.5, 0.0, 0.4279], ["N", 0.6667, 0.3333, 0.4279], ["N", 0.8333, 0.6667, 0.4279], ["N", 0.8333, 0.1667, 0.4279], ["Ga", 0.0, 0.5, 0.3852], ["Ga", 0.1667, 0.8333, 0.3852], ["Ga", 0.0, 0.0, 0.3852], ["Ga", 0.1667, 0.3333, 0.3852], ["Ga", 0.3333, 0.6667, 0.3852], ["Ga", 0.3333, 0.1667, 0.3852], ["Ga", 0.5, 0.5, 0.3852], ["Ga", 0.6667, 0.8333, 0.3852], ["Ga", 0.5, 0.0, 0.3852], ["Ga", 0.6667, 0.3333, 0.3852], ["Ga", 0.8333, 0.6667, 0.3852], ["Ga", 0.8333, 0.1667, 0.3852], ["N", 0.1667, 0.6667, 0.3712], ["N", 0.3333, 1.0, 0.3712], ["N", 0.1667, 0.1667, 0.3712], ["N", 0.3333, 0.5, 0.3712], ["N", 0.5, 0.8333, 0.3712], ["N", 0.5, 0.3333, 0.3712], ["N", 0.6667, 0.6667, 0.3712], ["N", 0.8333, 1.0, 0.3712], ["N", 0.6667, 0.1667, 0.3712], ["N", 0.8333, 0.5, 0.3712], ["N", 0.0, 0.8333, 0.3712], ["N", 1.0, 0.3333, 0.3712], ["H", 0.3333, 1.0, 0.349], ["H", 0.1667, 0.1667, 0.349], ["H", 0.3333, 0.5, 0.349], ["H", 0.5, 0.8333, 0.349], ["H", 0.6667, 0.6667, 0.349], ["H", 0.6667, 0.1667, 0.349], ["H", 0.8333, 0.5, 0.349], ["H", 0.0, 0.8333, 0.349], ["H", 1.0, 0.3333, 0.349], ["Ga", 0.0016, 0.498, 0.002], ["Ga", 0.1662, 0.8311, 0.0033], ["Ga", 0.0008, 0.0015, 0.9993], ["Ga", 0.1646, 0.3282, 0.9983], ["Ga", 0.335, 0.6644, 0.0032], ["Ga", 0.3255, 0.1605, 0.0015], ["Ga", 0.498, 0.495, 0.0006], ["Ga", 0.6622, 0.8309, 0.0007], ["Ga", 0.496, 0.0016, 0.9968], ["Ga", 0.6635, 0.3292, 0.9976], ["Ga", 0.8329, 0.6638, 0.9979], ["Ga", 0.833, 0.1701, 0.0001], ["N", 0.168, 0.6645, 0.0158], ["N", 0.3323, 0.999, 0.0153], ["N", 0.1622, 0.164, 0.0149], ["N", 0.3317, 0.4946, 0.014], ["N", 0.4999, 0.8365, 0.0136], ["N", 0.4971, 0.3283, 0.0129], ["N", 0.6659, 0.6639, 0.0135], ["N", 0.8307, 0.999, 0.0127], ["N", 0.6621, 0.1649, 0.0133], ["N", 0.8304, 0.4975, 0.0128], ["N", 0.9965, 0.8312, 0.0134], ["N", 0.0035, 0.3326, 0.0146], ["Ga", 0.1667, 0.6662, 0.0577], ["Ga", 0.3344, 0.0003, 0.057], ["Ga", 0.1659, 0.1664, 0.0569], ["Ga", 0.3325, 0.4981, 0.0567], ["Ga", 0.5006, 0.8353, 0.0565], ["Ga", 0.5002, 0.3324, 0.0562], ["Ga", 0.6671, 0.6663, 0.0563], ["Ga", 0.8334, 0.0004, 0.0561], ["Ga", 0.6655, 0.1663, 0.0558], ["Ga", 0.8323, 0.4996, 0.056], ["Ga", 0.9989, 0.8331, 0.0563], ["Ga", 0.0011, 0.333, 0.0567], ["N", 0.0, 0.5, 0.0706], ["N", 0.1667, 0.8333, 0.0706], ["N", 0.0, 0.0, 0.0706], ["N", 0.1667, 0.3333, 0.0706], ["N", 0.3333, 0.6667, 0.0706], ["N", 0.3333, 0.1667, 0.0706], ["N", 0.5, 0.5, 0.0706], ["N", 0.6667, 0.8333, 0.0706], ["N", 0.5, 0.0, 0.0706], ["N", 0.6667, 0.3333, 0.0706], ["N", 0.8333, 0.6667, 0.0706], ["N", 0.8333, 0.1667, 0.0706], ["Ga", 0.0, 0.5, 0.1132], ["Ga", 0.1667, 0.8333, 0.1132], ["Ga", 0.0, 0.0, 0.1132], ["Ga", 0.1667, 0.3333, 0.1132], ["Ga", 0.3333, 0.6667, 0.1132], ["Ga", 0.3333, 0.1667, 0.1132], ["Ga", 0.5, 0.5, 0.1132], ["Ga", 0.6667, 0.8333, 0.1132], ["Ga", 0.5, 0.0, 0.1132], ["Ga", 0.6667, 0.3333, 0.1132], ["Ga", 0.8333, 0.6667, 0.1132], ["Ga", 0.8333, 0.1667, 0.1132], ["N", 0.1667, 0.6667, 0.1272], ["N", 0.3333, 1.0, 0.1272], ["N", 0.1667, 0.1667, 0.1272], ["N", 0.3333, 0.5, 0.1272], ["N", 0.5, 0.8333, 0.1272], ["N", 0.5, 0.3333, 0.1272], ["N", 0.6667, 0.6667, 0.1272], ["N", 0.8333, 1.0, 0.1272], ["N", 0.6667, 0.1667, 0.1272], ["N", 0.8333, 0.5, 0.1272], ["N", 0.0, 0.8333, 0.1272], ["N", 1.0, 0.3333, 0.1272], ["Ga", 0.1667, 0.6667, 0.1699], ["Ga", 0.3333, 1.0, 0.1699], ["Ga", 0.1667, 0.1667, 0.1699], ["Ga", 0.3333, 0.5, 0.1699], ["Ga", 0.5, 0.8333, 0.1699], ["Ga", 0.5, 0.3333, 0.1699], ["Ga", 0.6667, 0.6667, 0.1699], ["Ga", 0.8333, 1.0, 0.1699], ["Ga", 0.6667, 0.1667, 0.1699], ["Ga", 0.8333, 0.5, 0.1699], ["Ga", 0.0, 0.8333, 0.1699], ["Ga", 1.0, 0.3333, 0.1699], ["N", 0.0, 0.5, 0.1838], ["N", 0.1667, 0.8333, 0.1838], ["N", 0.0, 0.0, 0.1838], ["N", 0.1667, 0.3333, 0.1838], ["N", 0.3333, 0.6667, 0.1838], ["N", 0.3333, 0.1667, 0.1838], ["N", 0.5, 0.5, 0.1838], ["N", 0.6667, 0.8333, 0.1838], ["N", 0.5, 0.0, 0.1838], ["N", 0.6667, 0.3333, 0.1838], ["N", 0.8333, 0.6667, 0.1838], ["N", 0.8333, 0.1667, 0.1838], ["Ga", 0.0, 0.5, 0.2265], ["Ga", 0.1667, 0.8333, 0.2265], ["Ga", 0.0, 0.0, 0.2265], ["Ga", 0.1667, 0.3333, 0.2265], ["Ga", 0.3333, 0.6667, 0.2265], ["Ga", 0.3333, 0.1667, 0.2265], ["Ga", 0.5, 0.5, 0.2265], ["Ga", 0.6667, 0.8333, 0.2265], ["Ga", 0.5, 0.0, 0.2265], ["Ga", 0.6667, 0.3333, 0.2265], ["Ga", 0.8333, 0.6667, 0.2265], ["Ga", 0.8333, 0.1667, 0.2265], ["N", 0.1667, 0.6667, 0.2404], ["N", 0.3333, 1.0, 0.2404], ["N", 0.1667, 0.1667, 0.2404], ["N", 0.3333, 0.5, 0.2404], ["N", 0.5, 0.8333, 0.2404], ["N", 0.5, 0.3333, 0.2404], ["N", 0.6667, 0.6667, 0.2404], ["N", 0.8333, 1.0, 0.2404], ["N", 0.6667, 0.1667, 0.2404], ["N", 0.8333, 0.5, 0.2404], ["N", 0.0, 0.8333, 0.2404], ["N", 1.0, 0.3333, 0.2404], ["H", 0.3333, 1.0, 0.2627], ["H", 0.1667, 0.1667, 0.2627], ["H", 0.3333, 0.5, 0.2627], ["H", 0.5, 0.8333, 0.2627], ["H", 0.6667, 0.6667, 0.2627], ["H", 0.6667, 0.1667, 0.2627], ["H", 0.8333, 0.5, 0.2627], ["H", 0.0, 0.8333, 0.2627], ["H", 1.0, 0.3333, 0.2627], ["Al", 0.7341, 0.0072, 0.673], ["O", 0.3272, 0.8848, 0.8627], ["Al", 0.2457, 0.6937, 0.8497], ["O", 0.565, 0.3238, 0.7921], ["Al", 0.369, 0.8462, 0.6669], ["O", 0.6919, 0.9699, 0.8718], ["O", 0.3211, 0.3346, 0.695], ["Al", 0.1993, 0.1581, 0.83], ["O", 0.4699, 0.0133, 0.9579], ["O", 0.4472, 0.5568, 0.8035], ["O", 0.235, 0.0439, 0.7002], ["O", 0.4027, 0.6155, 0.7001], ["Hf", 0.8506, 0.3621, 0.9368], ["Al", 0.2017, 0.8425, 0.8901], ["Hf", 0.4935, 0.8025, 0.7294], ["Al", 0.8443, 0.9422, 0.885], ["Al", 0.4503, 0.159, 0.776], ["O", 0.0363, 0.4216, 0.914], ["Al", 0.0726, 0.5406, 0.792], ["O", 0.9125, 0.5622, 0.9111], ["O", 0.5797, 0.4919, 0.7061], ["O", 0.3197, 0.1303, 0.8517], ["Hf", 0.0223, 0.2791, 0.8855], ["O", 0.8317, 0.5019, 0.702], ["O", 0.6517, 0.8017, 0.9589], ["O", 0.2211, 0.3261, 0.8989], ["O", 0.3375, 0.3684, 0.748], ["Hf", 0.3599, 0.5095, 0.8774], ["O", 0.9829, 0.9951, 0.9583], ["O", 0.3692, 0.8802, 0.7045], ["O", 0.4943, 0.4973, 0.9593], ["O", 0.6456, 0.5062, 0.9089], ["Al", 0.8477, 0.9016, 0.7249], ["O", 0.0905, 0.6939, 0.8662], ["Al", 0.4518, 0.2587, 0.8759], ["O", 0.4585, 0.4811, 0.6499], ["O", 0.167, 0.3901, 0.6498], ["O", 0.9037, 0.5054, 0.7912], ["Al", 0.188, 0.6684, 0.9504], ["O", 0.0818, 0.238, 0.759], ["Al", 0.9808, 0.2421, 0.8234], ["O", 0.1716, 0.515, 0.8681], ["O", 0.9081, 0.9159, 0.8538], ["Al", 0.71, 0.1484, 0.8714], ["O", 0.4127, 0.2607, 0.9135], ["O", 0.6669, 0.3591, 0.9565], ["O", 0.337, 0.6786, 0.651], ["O", 0.0252, 0.527, 0.9624], ["O", 0.0969, 0.4058, 0.8082], ["O", 0.2085, 0.7132, 0.9136], ["Al", 0.2006, 0.0069, 0.664], ["Al", 0.8365, 0.5139, 0.6653], ["O", 0.6669, 0.3863, 0.65], ["Al", 0.0023, 0.336, 0.6684], ["O", 0.2843, 0.1219, 0.962], ["O", 0.9744, 0.096, 0.9042], ["O", 0.8194, 0.8068, 0.91], ["Al", 0.7552, 0.5826, 0.7199], ["Al", 0.862, 0.9235, 0.8189], ["O", 0.8548, 0.8579, 0.7827], ["O", 0.4749, 0.6236, 0.7515], ["O", 0.1316, 0.4995, 0.7582], ["O", 0.8404, 0.2227, 0.9628], ["Al", 0.9935, 0.0523, 0.7765], ["Al", 0.3081, 0.9868, 0.947], ["Hf", 0.6472, 0.7002, 0.7821], ["O", 0.3111, 0.2995, 0.8062], ["O", 0.6439, 0.0084, 0.705], ["Al", 0.7404, 0.4852, 0.7877], ["O", 0.7901, 0.2293, 0.9034], ["Al", 0.3338, 0.5194, 0.6672], ["O", 0.9591, 0.4639, 0.6515], ["Al", 0.4936, 0.4285, 0.817], ["Al", 0.6637, 0.1612, 0.7239], ["O", 0.8526, 0.1738, 0.6535], ["Al", 0.4175, 0.0378, 0.8412], ["Al", 0.0064, 0.338, 0.7396], ["O", 0.6701, 0.8199, 0.8189], ["O", 0.1693, 0.2934, 0.9592], ["Hf", 0.4908, 0.3266, 0.6772], ["O", 0.5326, 0.1938, 0.7001], ["O", 0.0308, 0.9631, 0.6509], ["O", 0.1011, 0.2283, 0.8474], ["O", 0.2186, 0.975, 0.9133], ["O", 0.726, 0.5809, 0.7571], ["O", 0.3655, 0.0229, 0.802], ["O", 0.8727, 0.2427, 0.8514], ["Al", 0.8267, 0.8469, 0.9476], ["O", 0.8343, 0.7553, 0.7053], ["O", 0.8655, 0.9839, 0.6909], ["Al", 0.4358, 0.4994, 0.7221], ["O", 0.2288, 0.869, 0.6509], ["O", 0.4141, 0.6934, 0.8536], ["O", 0.2218, 0.6988, 0.81], ["O", 0.7172, 0.8547, 0.6508], ["O", 0.0558, 0.3354, 0.7033], ["O", 0.3417, 0.1648, 0.649], ["Al", 0.8595, 0.8367, 0.6695], ["Al", 0.5709, 0.8491, 0.8446], ["O", 0.6748, 0.5661, 0.811], ["O", 0.1911, 0.8211, 0.9637], ["Hf", 0.2006, 0.1863, 0.7279], ["O", 0.3391, 0.6575, 0.9618], ["O", 0.4629, 0.4103, 0.8567], ["O", 0.5242, 0.0938, 0.7491], ["O", 0.0868, 0.0344, 0.8055], ["O", 0.8319, 0.6919, 0.9571], ["O", 0.5617, 0.1733, 0.8633], ["O", 0.8906, 0.0914, 0.8024], ["Al", 0.5457, 0.3945, 0.936], ["O", 0.4575, 0.6246, 0.9094], ["Al", 0.4858, 0.6489, 0.9462], ["Al", 0.0642, 0.5716, 0.8942], ["Al", 0.3837, 0.0462, 0.72], ["O", 0.5073, 0.9415, 0.8245], ["O", 0.6875, 0.8453, 0.7424], ["Hf", 0.2706, 0.4372, 0.7813], ["Hf", 0.1724, 0.168, 0.9312], ["Al", 0.8083, 0.6355, 0.9182], ["O", 0.4079, 0.8212, 0.7637], ["Al", 0.3729, 0.8635, 0.7972], ["O", 0.8538, 0.6767, 0.6509], ["O", 0.5321, 0.9706, 0.6506], ["O", 0.3213, 0.1252, 0.7486], ["O", 0.0132, 0.0084, 0.7396], ["O", 0.8265, 0.2645, 0.7379]]}, "structure_after_r2scan": {"lattice_angstrom": [[9.567, 5.524, 0.0], [-9.567, 5.524, 0.0], [0.0, 0.0, 45.869]], "sites_fractional": [["Ga", 0.0003, 0.4984, 0.6119], ["Ga", 0.1747, 0.8363, 0.6111], ["Ga", 0.0054, 0.0002, 0.6117], ["Ga", 0.1706, 0.3405, 0.6112], ["Ga", 0.3365, 0.6698, 0.6113], ["Ga", 0.3395, 0.1708, 0.6093], ["Ga", 0.5002, 0.5027, 0.6112], ["Ga", 0.6699, 0.8338, 0.6119], ["Ga", 0.5086, 0.0008, 0.6127], ["Ga", 0.6682, 0.34, 0.6114], ["Ga", 0.8384, 0.671, 0.6109], ["Ga", 0.8369, 0.169, 0.6124], ["N", 0.1666, 0.6661, 0.5983], ["N", 0.3419, 0.0029, 0.5972], ["N", 0.169, 0.1708, 0.5984], ["N", 0.3352, 0.5043, 0.5967], ["N", 0.5047, 0.8336, 0.5971], ["N", 0.5031, 0.3379, 0.5967], ["N", 0.6697, 0.6677, 0.5979], ["N", 0.8391, 0.0033, 0.5982], ["N", 0.671, 0.172, 0.5991], ["N", 0.8371, 0.5034, 0.5975], ["N", 0.0072, 0.8356, 0.5971], ["N", 0.0007, 0.3338, 0.5975], ["Ga", 0.1664, 0.6664, 0.5553], ["Ga", 0.3349, 0.0001, 0.5549], ["Ga", 0.1664, 0.1673, 0.5553], ["Ga", 0.3336, 0.5008, 0.5548], ["Ga", 0.5007, 0.8333, 0.555], ["Ga", 0.5007, 0.3344, 0.5546], ["Ga", 0.6668, 0.6669, 0.5552], ["Ga", 0.8342, 0.0006, 0.5554], ["Ga", 0.667, 0.1672, 0.5557], ["Ga", 0.834, 0.5006, 0.5551], ["Ga", 0.001, 0.8335, 0.5549], ["Ga", 0.9998, 0.3332, 0.5551], ["N", 0.0, 0.5, 0.5411], ["N", 0.1667, 0.8333, 0.5411], ["N", 0.0, 0.0, 0.5411], ["N", 0.1667, 0.3333, 0.5411], ["N", 0.3333, 0.6667, 0.5411], ["N", 0.3333, 0.1667, 0.5411], ["N", 0.5, 0.5, 0.5411], ["N", 0.6667, 0.8333, 0.5411], ["N", 0.5, 0.0, 0.5411], ["N", 0.6667, 0.3333, 0.5411], ["N", 0.8333, 0.6667, 0.5411], ["N", 0.8333, 0.1667, 0.5411], ["Ga", 0.0, 0.5, 0.4984], ["Ga", 0.1667, 0.8333, 0.4984], ["Ga", 0.0, 0.0, 0.4984], ["Ga", 0.1667, 0.3333, 0.4984], ["Ga", 0.3333, 0.6667, 0.4984], ["Ga", 0.3333, 0.1667, 0.4984], ["Ga", 0.5, 0.5, 0.4984], ["Ga", 0.6667, 0.8333, 0.4984], ["Ga", 0.5, 0.0, 0.4984], ["Ga", 0.6667, 0.3333, 0.4984], ["Ga", 0.8333, 0.6667, 0.4984], ["Ga", 0.8333, 0.1667, 0.4984], ["N", 0.1667, 0.6667, 0.4845], ["N", 0.3333, 1.0, 0.4845], ["N", 0.1667, 0.1667, 0.4845], ["N", 0.3333, 0.5, 0.4845], ["N", 0.5, 0.8333, 0.4845], ["N", 0.5, 0.3333, 0.4845], ["N", 0.6667, 0.6667, 0.4845], ["N", 0.8333, 1.0, 0.4845], ["N", 0.6667, 0.1667, 0.4845], ["N", 0.8333, 0.5, 0.4845], ["N", 0.0, 0.8333, 0.4845], ["N", 1.0, 0.3333, 0.4845], ["Ga", 0.1667, 0.6667, 0.4418], ["Ga", 0.3333, 1.0, 0.4418], ["Ga", 0.1667, 0.1667, 0.4418], ["Ga", 0.3333, 0.5, 0.4418], ["Ga", 0.5, 0.8333, 0.4418], ["Ga", 0.5, 0.3333, 0.4418], ["Ga", 0.6667, 0.6667, 0.4418], ["Ga", 0.8333, 1.0, 0.4418], ["Ga", 0.6667, 0.1667, 0.4418], ["Ga", 0.8333, 0.5, 0.4418], ["Ga", 0.0, 0.8333, 0.4418], ["Ga", 1.0, 0.3333, 0.4418], ["N", 0.0, 0.5, 0.4279], ["N", 0.1667, 0.8333, 0.4279], ["N", 0.0, 0.0, 0.4279], ["N", 0.1667, 0.3333, 0.4279], ["N", 0.3333, 0.6667, 0.4279], ["N", 0.3333, 0.1667, 0.4279], ["N", 0.5, 0.5, 0.4279], ["N", 0.6667, 0.8333, 0.4279], ["N", 0.5, 0.0, 0.4279], ["N", 0.6667, 0.3333, 0.4279], ["N", 0.8333, 0.6667, 0.4279], ["N", 0.8333, 0.1667, 0.4279], ["Ga", 0.0, 0.5, 0.3852], ["Ga", 0.1667, 0.8333, 0.3852], ["Ga", 0.0, 0.0, 0.3852], ["Ga", 0.1667, 0.3333, 0.3852], ["Ga", 0.3333, 0.6667, 0.3852], ["Ga", 0.3333, 0.1667, 0.3852], ["Ga", 0.5, 0.5, 0.3852], ["Ga", 0.6667, 0.8333, 0.3852], ["Ga", 0.5, 0.0, 0.3852], ["Ga", 0.6667, 0.3333, 0.3852], ["Ga", 0.8333, 0.6667, 0.3852], ["Ga", 0.8333, 0.1667, 0.3852], ["N", 0.1667, 0.6667, 0.3712], ["N", 0.3333, 1.0, 0.3712], ["N", 0.1667, 0.1667, 0.3712], ["N", 0.3333, 0.5, 0.3712], ["N", 0.5, 0.8333, 0.3712], ["N", 0.5, 0.3333, 0.3712], ["N", 0.6667, 0.6667, 0.3712], ["N", 0.8333, 1.0, 0.3712], ["N", 0.6667, 0.1667, 0.3712], ["N", 0.8333, 0.5, 0.3712], ["N", 0.0, 0.8333, 0.3712], ["N", 1.0, 0.3333, 0.3712], ["H", 0.3333, 1.0, 0.349], ["H", 0.1667, 0.1667, 0.349], ["H", 0.3333, 0.5, 0.349], ["H", 0.5, 0.8333, 0.349], ["H", 0.6667, 0.6667, 0.349], ["H", 0.6667, 0.1667, 0.349], ["H", 0.8333, 0.5, 0.349], ["H", 0.0, 0.8333, 0.349], ["H", 1.0, 0.3333, 0.349], ["Ga", 0.9993, 0.497, 0.002], ["Ga", 0.1646, 0.8307, 0.0034], ["Ga", 0.9989, 0.0011, 0.9992], ["Ga", 0.1632, 0.3275, 0.9983], ["Ga", 0.3323, 0.664, 0.0031], ["Ga", 0.3232, 0.1597, 0.0015], ["Ga", 0.4966, 0.4952, 0.0006], ["Ga", 0.6599, 0.8303, 0.0009], ["Ga", 0.4938, 0.0016, 0.9971], ["Ga", 0.6612, 0.3291, 0.9977], ["Ga", 0.831, 0.6636, 0.9978], ["Ga", 0.8312, 0.1703, 0.0002], ["N", 0.166, 0.664, 0.0159], ["N", 0.3303, 0.9986, 0.0155], ["N", 0.1603, 0.1633, 0.0151], ["N", 0.3303, 0.4948, 0.0141], ["N", 0.4977, 0.8359, 0.0136], ["N", 0.4949, 0.328, 0.013], ["N", 0.6646, 0.6638, 0.0137], ["N", 0.8287, 0.9989, 0.0128], ["N", 0.6602, 0.1649, 0.0135], ["N", 0.8286, 0.4973, 0.0128], ["N", 0.9949, 0.8307, 0.0134], ["N", 0.0024, 0.3324, 0.0147], ["Ga", 0.1666, 0.6662, 0.0577], ["Ga", 0.3342, 0.0004, 0.057], ["Ga", 0.1656, 0.1664, 0.0568], ["Ga", 0.3323, 0.4981, 0.0566], ["Ga", 0.5003, 0.8353, 0.0564], ["Ga", 0.4998, 0.3323, 0.0561], ["Ga", 0.667, 0.6663, 0.0563], ["Ga", 0.8331, 0.0004, 0.056], ["Ga", 0.6651, 0.1664, 0.0558], ["Ga", 0.832, 0.4997, 0.0559], ["Ga", 0.9986, 0.8331, 0.0562], ["Ga", 0.0011, 0.3331, 0.0566], ["N", 0.0, 0.5, 0.0706], ["N", 0.1667, 0.8333, 0.0706], ["N", 0.0, 0.0, 0.0706], ["N", 0.1667, 0.3333, 0.0706], ["N", 0.3333, 0.6667, 0.0706], ["N", 0.3333, 0.1667, 0.0706], ["N", 0.5, 0.5, 0.0706], ["N", 0.6667, 0.8333, 0.0706], ["N", 0.5, 0.0, 0.0706], ["N", 0.6667, 0.3333, 0.0706], ["N", 0.8333, 0.6667, 0.0706], ["N", 0.8333, 0.1667, 0.0706], ["Ga", 0.0, 0.5, 0.1132], ["Ga", 0.1667, 0.8333, 0.1132], ["Ga", 0.0, 0.0, 0.1132], ["Ga", 0.1667, 0.3333, 0.1132], ["Ga", 0.3333, 0.6667, 0.1132], ["Ga", 0.3333, 0.1667, 0.1132], ["Ga", 0.5, 0.5, 0.1132], ["Ga", 0.6667, 0.8333, 0.1132], ["Ga", 0.5, 0.0, 0.1132], ["Ga", 0.6667, 0.3333, 0.1132], ["Ga", 0.8333, 0.6667, 0.1132], ["Ga", 0.8333, 0.1667, 0.1132], ["N", 0.1667, 0.6667, 0.1272], ["N", 0.3333, 1.0, 0.1272], ["N", 0.1667, 0.1667, 0.1272], ["N", 0.3333, 0.5, 0.1272], ["N", 0.5, 0.8333, 0.1272], ["N", 0.5, 0.3333, 0.1272], ["N", 0.6667, 0.6667, 0.1272], ["N", 0.8333, 1.0, 0.1272], ["N", 0.6667, 0.1667, 0.1272], ["N", 0.8333, 0.5, 0.1272], ["N", 0.0, 0.8333, 0.1272], ["N", 1.0, 0.3333, 0.1272], ["Ga", 0.1667, 0.6667, 0.1699], ["Ga", 0.3333, 1.0, 0.1699], ["Ga", 0.1667, 0.1667, 0.1699], ["Ga", 0.3333, 0.5, 0.1699], ["Ga", 0.5, 0.8333, 0.1699], ["Ga", 0.5, 0.3333, 0.1699], ["Ga", 0.6667, 0.6667, 0.1699], ["Ga", 0.8333, 1.0, 0.1699], ["Ga", 0.6667, 0.1667, 0.1699], ["Ga", 0.8333, 0.5, 0.1699], ["Ga", 0.0, 0.8333, 0.1699], ["Ga", 1.0, 0.3333, 0.1699], ["N", 0.0, 0.5, 0.1838], ["N", 0.1667, 0.8333, 0.1838], ["N", 0.0, 0.0, 0.1838], ["N", 0.1667, 0.3333, 0.1838], ["N", 0.3333, 0.6667, 0.1838], ["N", 0.3333, 0.1667, 0.1838], ["N", 0.5, 0.5, 0.1838], ["N", 0.6667, 0.8333, 0.1838], ["N", 0.5, 0.0, 0.1838], ["N", 0.6667, 0.3333, 0.1838], ["N", 0.8333, 0.6667, 0.1838], ["N", 0.8333, 0.1667, 0.1838], ["Ga", 0.0, 0.5, 0.2265], ["Ga", 0.1667, 0.8333, 0.2265], ["Ga", 0.0, 0.0, 0.2265], ["Ga", 0.1667, 0.3333, 0.2265], ["Ga", 0.3333, 0.6667, 0.2265], ["Ga", 0.3333, 0.1667, 0.2265], ["Ga", 0.5, 0.5, 0.2265], ["Ga", 0.6667, 0.8333, 0.2265], ["Ga", 0.5, 0.0, 0.2265], ["Ga", 0.6667, 0.3333, 0.2265], ["Ga", 0.8333, 0.6667, 0.2265], ["Ga", 0.8333, 0.1667, 0.2265], ["N", 0.1667, 0.6667, 0.2404], ["N", 0.3333, 1.0, 0.2404], ["N", 0.1667, 0.1667, 0.2404], ["N", 0.3333, 0.5, 0.2404], ["N", 0.5, 0.8333, 0.2404], ["N", 0.5, 0.3333, 0.2404], ["N", 0.6667, 0.6667, 0.2404], ["N", 0.8333, 1.0, 0.2404], ["N", 0.6667, 0.1667, 0.2404], ["N", 0.8333, 0.5, 0.2404], ["N", 0.0, 0.8333, 0.2404], ["N", 1.0, 0.3333, 0.2404], ["H", 0.3333, 1.0, 0.2627], ["H", 0.1667, 0.1667, 0.2627], ["H", 0.3333, 0.5, 0.2627], ["H", 0.5, 0.8333, 0.2627], ["H", 0.6667, 0.6667, 0.2627], ["H", 0.6667, 0.1667, 0.2627], ["H", 0.8333, 0.5, 0.2627], ["H", 0.0, 0.8333, 0.2627], ["H", 1.0, 0.3333, 0.2627], ["Al", 0.7249, 0.0057, 0.673], ["O", 0.3201, 0.8866, 0.8629], ["Al", 0.2388, 0.6954, 0.8497], ["O", 0.5572, 0.3248, 0.7927], ["Al", 0.3643, 0.8437, 0.6675], ["O", 0.6852, 0.9702, 0.8723], ["O", 0.3192, 0.3455, 0.6944], ["Al", 0.193, 0.1613, 0.83], ["O", 0.4661, 0.0146, 0.9585], ["O", 0.4413, 0.5602, 0.8043], ["O", 0.2303, 0.0487, 0.7003], ["O", 0.4005, 0.6183, 0.7006], ["Hf", 0.8443, 0.3619, 0.9364], ["Al", 0.194, 0.8423, 0.89], ["Hf", 0.4886, 0.8038, 0.7297], ["Al", 0.8366, 0.9418, 0.8851], ["Al", 0.4426, 0.1609, 0.7761], ["O", 0.0292, 0.4204, 0.9139], ["Al", 0.0657, 0.5424, 0.792], ["O", 0.9073, 0.5619, 0.9117], ["O", 0.5762, 0.4919, 0.7073], ["O", 0.3115, 0.1321, 0.8521], ["Hf", 0.0149, 0.2773, 0.8856], ["O", 0.8304, 0.5053, 0.7026], ["O", 0.6462, 0.7997, 0.9593], ["O", 0.2138, 0.3271, 0.8991], ["O", 0.3294, 0.3703, 0.7479], ["Hf", 0.3522, 0.5104, 0.8768], ["O", 0.977, 0.9933, 0.9587], ["O", 0.3628, 0.8821, 0.705], ["O", 0.4906, 0.4975, 0.9596], ["O", 0.6406, 0.5037, 0.9089], ["Al", 0.8416, 0.9035, 0.7252], ["O", 0.0831, 0.6948, 0.8664], ["Al", 0.4454, 0.2601, 0.8759], ["O", 0.4594, 0.4835, 0.6502], ["O", 0.1631, 0.386, 0.6503], ["O", 0.8958, 0.5041, 0.7925], ["Al", 0.1835, 0.6675, 0.95], ["O", 0.0758, 0.2407, 0.7598], ["Al", 0.9735, 0.2453, 0.8234], ["O", 0.1644, 0.5163, 0.8681], ["O", 0.9038, 0.9169, 0.8544], ["Al", 0.7025, 0.1485, 0.8715], ["O", 0.4061, 0.2596, 0.9138], ["O", 0.6612, 0.3599, 0.957], ["O", 0.3322, 0.6759, 0.6519], ["O", 0.0222, 0.5271, 0.9626], ["O", 0.0918, 0.4093, 0.8086], ["O", 0.2014, 0.7128, 0.9135], ["Al", 0.1977, 0.0082, 0.6642], ["Al", 0.8355, 0.5152, 0.666], ["O", 0.6658, 0.3872, 0.6508], ["Al", 0.999, 0.3334, 0.6689], ["O", 0.2786, 0.1194, 0.9623], ["O", 0.9673, 0.0943, 0.9047], ["O", 0.8115, 0.8051, 0.91], ["Al", 0.7525, 0.5847, 0.7204], ["Al", 0.8614, 0.9271, 0.8193], ["O", 0.8504, 0.8599, 0.7831], ["O", 0.4697, 0.6249, 0.7521], ["O", 0.1235, 0.5011, 0.7582], ["O", 0.837, 0.2272, 0.9634], ["Al", 0.9867, 0.0559, 0.7765], ["Al", 0.3044, 0.9865, 0.9468], ["Hf", 0.6444, 0.7032, 0.7827], ["O", 0.3038, 0.3034, 0.8065], ["O", 0.6383, 0.0092, 0.7056], ["Al", 0.7333, 0.4855, 0.7883], ["O", 0.7805, 0.2254, 0.904], ["Al", 0.3297, 0.5121, 0.6686], ["O", 0.958, 0.4641, 0.6524], ["Al", 0.4873, 0.431, 0.8172], ["Al", 0.6568, 0.1618, 0.724], ["O", 0.8482, 0.1734, 0.6538], ["Al", 0.4097, 0.0392, 0.8414], ["Al", 0.0001, 0.3384, 0.7399], ["O", 0.6673, 0.8215, 0.8197], ["O", 0.1666, 0.2915, 0.9594], ["Hf", 0.4888, 0.3306, 0.6774], ["O", 0.528, 0.1969, 0.7005], ["O", 0.0274, 0.9648, 0.6515], ["O", 0.0938, 0.2301, 0.8475], ["O", 0.2112, 0.9733, 0.9138], ["O", 0.7226, 0.5823, 0.7577], ["O", 0.3589, 0.0249, 0.8023], ["O", 0.8652, 0.2443, 0.8518], ["Al", 0.8214, 0.8462, 0.9474], ["O", 0.8307, 0.7572, 0.7059], ["O", 0.8576, 0.9838, 0.6911], ["Al", 0.433, 0.5027, 0.7227], ["O", 0.2262, 0.87, 0.6514], ["O", 0.4079, 0.6969, 0.8542], ["O", 0.2156, 0.7008, 0.81], ["O", 0.7126, 0.8533, 0.6511], ["O", 0.0523, 0.3301, 0.704], ["O", 0.3388, 0.1668, 0.6495], ["Al", 0.8553, 0.838, 0.67], ["Al", 0.5654, 0.8507, 0.8444], ["O", 0.6692, 0.5678, 0.8117], ["O", 0.1896, 0.8208, 0.964], ["Hf", 0.1932, 0.191, 0.7274], ["O", 0.3347, 0.6566, 0.9619], ["O", 0.4566, 0.4114, 0.857], ["O", 0.5176, 0.0968, 0.7494], ["O", 0.0778, 0.0367, 0.806], ["O", 0.8269, 0.6916, 0.9571], ["O", 0.5537, 0.1738, 0.8638], ["O", 0.8836, 0.0937, 0.8029], ["Al", 0.5401, 0.394, 0.936], ["O", 0.4492, 0.6194, 0.9094], ["Al", 0.4805, 0.6475, 0.9459], ["Al", 0.0571, 0.5702, 0.8938], ["Al", 0.3772, 0.0492, 0.7203], ["O", 0.5007, 0.9432, 0.8249], ["O", 0.6826, 0.8475, 0.743], ["Hf", 0.2662, 0.4417, 0.7814], ["Hf", 0.1689, 0.168, 0.9306], ["Al", 0.8026, 0.6349, 0.9179], ["O", 0.4056, 0.8237, 0.7642], ["Al", 0.3673, 0.8659, 0.7973], ["O", 0.8519, 0.6777, 0.6515], ["O", 0.5299, 0.9688, 0.6515], ["O", 0.3138, 0.1289, 0.7488], ["O", 0.0074, 0.0131, 0.7396], ["O", 0.8203, 0.2657, 0.7379]]}, "definitions": "The barrier for holes is the channel's valence edge less the insulator's, and that for electrons is the insulator's conduction edge less the channel's. By our own rule, the glass's valence edge passes over one filled level for every 20 anions, which in oxides usually puts it 0.2 to 0.7 eV under the highest, and with nitrogen can put it further. Its conduction edge passes over up to as many empty levels that are spread over fewer than ten atoms.", "run_times": ["r²SCAN and HSE06 on the channel's crystal (4 atoms): 11 s on 16 vCPUs (Intel Xeon).", "melt, quench and vibrations of the glass with PET-MAD, 6 runs (117 atoms): 940 to 1,363 s each on 4 vCPUs (Intel Xeon).", "r²SCAN relaxation of the glass in the DFT code, 6 runs (117 atoms): 84 to 136 s each on 16 vCPUs (AMD EPYC).", "levels of the glass in the DFT code, once with HSE06 and twice with dielectric-dependent PBE0, 6 runs (117 atoms): 218 to 411 s each on 16 vCPUs (AMD EPYC).", "melt and quench of the insulator on the channel with PET-MAD, 10 runs (294 atoms): 1,161 to 2,501 s each on 16 vCPUs (AMD EPYC).", "r²SCAN relaxation of the stack in the DFT code, 10 runs (384 atoms): 288 to 586 s each on 16 vCPUs (AMD EPYC, Intel Xeon)."]}